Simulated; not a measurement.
{"formula": "Ba2LuNbO6", "space_group": "Fm-3m", "property": "relaxed structure and formation energy", "method": {"name": "r²SCAN", "program": "dft", "known_error": "On oxides and halides in our tests, it missed measured formation enthalpies by 0.07 eV per atom and volumes by 1% on average. Its competing phases and elements may have used any of our builds. Put on one zero, their energies agreed within 0.13 meV per atom in nine of ten, but about one magnetic run in fifty ended in another state."}, "notes": ["A learned potential took the relaxation's first steps, and DFT finished it. No distortion of lower symmetry was looked for, except any that an order of spins or orbitals brings, so the crystal may be unstable against one.", "The hull is built from a list of measured and predicted phases of these elements, in the same method. Most of those were relaxed by a learned potential and then loosely by DFT, which in a few left the potential's cell as it was.", "In our tests the cohesive energies of 22 transition metals missed by 0.4 eV per atom on average, and a compound carries its elements' errors in proportion.", "The formation energy is relative to bcc Ba, hcp Lu (ferromagnetic in r²SCAN, unlike the real metal; the moments lower that metal by about 25 meV per Lu atom), bcc Nb and O₂ molecules.", "In a wide-gap oxide of Ti, V, Nb, Ta, Mo or W, the gap in r²SCAN is typically 0 to 15% below the measured edge of absorption, by our tests."], "structure": {"cell": {"a": 8.386}, "sites": [["Ba", "8c", 0.25, 0.25, 0.25], ["Lu", "4a", 0, 0, 0], ["Nb", "4b", 0.5, 0.5, 0.5], ["O", "24e", 0.2619, 0, 0]], "relaxed_in": "r²SCAN", "before_relaxation": {"source": "a calculated one from the Materials Project", "space_group": "Fm-3m", "cell": {"a": 8.402}, "sites": [["Ba", "8c", 0.25, 0.25, 0.25], ["Lu", "4a", 0, 0, 0], ["Nb", "4b", 0.5, 0.5, 0.5], ["O", "24e", 0.2598, 0, 0]]}}, "values": {"formation_energy_eV_per_atom": -3.409, "energy_above_hull_meV_per_atom": 0, "cohesive_energy_eV_per_atom": 6.6, "band_gap_eV": 3.47, "gap_is_direct": true, "least_direct_gap_eV": 3.47, "density_g_per_cm3": 7.19, "volume_Å3_per_atom": 14.74, "magnetic_order": "none", "dimensions_of_bonding": 3, "is_polar": false, "nearest_neighbours_Å": {"Nb–O": 2.0, "Lu–O": 2.2, "Ba–O": 2.97}, "neighbours": {"Ba": "12 O at 2.97 Å [BaO₁₂ cuboctahedron]", "Lu": "6 O at 2.20 Å [LuO₆ octahedron]", "Nb": "6 O at 2.00 Å [NbO₆ octahedron]", "O": "1 Nb at 2.00 Å, 1 Lu at 2.20 Å and 4 Ba at 2.97 Å"}, "shortest_distances_of_other_pairs_Å": {"Ba–Lu": 3.63, "Ba–Nb": 3.63}, "lowest_mixture_of_other_formulas": [{"formula": "Ba4Nb2O9", "space_group": "P6_3/m", "share_of_atoms": 0.75, "formation_energy_eV_per_atom": -3.145, "structure_is_from": "the Materials Project"}, {"formula": "Lu2O3", "space_group": "Ia-3", "share_of_atoms": 0.25, "formation_energy_eV_per_atom": -3.86, "structure_is_from": "the Materials Project"}], "energy_above_that_mixture_meV_per_atom": -85}, "notes_on_the_results": {"notes": ["Through its 12 O, Ba shares faces with 6 Ba, 4 Lu and 4 Nb, and corners with 12 Ba. Through its 6 O, Lu shares faces with 8 Ba, and corners with 6 Nb. Through its 6 O, Nb shares faces with 8 Ba, and corners with 6 Lu.", "Another structure of this formula, one built by analogy with a form of Ba₂TbNbO₆, in space group I4/m, is level with the crystal, and has nearly the same volume.", "The relaxed crystal is itself among the listed phases, one from the Materials Project, and the Materials Project or the COD lists a sample in its space group.", "No moments survive from a start with parallel spins.", "The band gap is direct, at a point near k = (0.13, 0, 0). Here k is in the reciprocal axes of the conventional cell."]}, "run_times": {"relaxation_and_ground_state": ["r²SCAN single point, 2 runs (10 atoms): 4 s (4×4×4 k-mesh, spin-polarised) and 5 s (7×7×7 k-mesh) on 4 vCPUs.", "r²SCAN relaxation (10 atoms, 4×4×4 k-mesh, 5 steps): 8 s on 4 vCPUs (Intel Xeon 6975P-C).", "r²SCAN single point with band energies, 3 runs (10 atoms, 4×4×4 k-mesh): from 3 s (bands at 2 k-points) to 6 s (bands at 5 k-points) on 4 vCPUs, summing to 13 s.", "Together these used 2.0 vCPU-minutes."]}}